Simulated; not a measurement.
{"formula": "Ba4Zn3F14", "space_group": "P-62m", "property": "refractive index and optical absorption", "method": {"name": "r²SCAN by independent particles, moved to HSE06's gap, without excitons, local fields, phonons or spin–orbit coupling", "program": "dft", "known_error": "In our tests on 54 crystals with direct gaps over 1.2 eV, it missed the refractive index measured below the gap by 3% on average, while Abbe numbers were about a quarter too high, and absorption near the edge was often only half the measured."}, "notes": ["The onsets rest on HSE06's gap, which is too narrow in such halides, and leave out excitons, which lower a real edge and so take back part of that error. In our tests on five, that gap lay from 1.5 eV under the measured edge of absorption to 0.3 above it.", "The remaining notes are on the crystal's structure and ground state.", "The gap of a halide in r²SCAN is typically 25 to 35% too narrow, by our tests."], "values": {"refractive_index_at_long_wavelengths": 1.52, "electronic_permittivity": 2.32, "refractive_index_at_589_nm": 1.53, "birefringence_at_long_wavelengths": 0.002, "birefringence_at_589_nm": 0.002, "abbe_number": 93, "onset_of_direct_absorption_at_1_per_μm_eV": 7.98, "onset_above_band_gap_eV": 0.55, "onset_of_direct_absorption_at_10_per_μm_eV": 8.7, "direct_absorption_at_589_nm_per_μm": 0, "efficiency_of_an_ideal_solar_cell_0.5_μm_thick_by_direct_absorption_percent": 0.0}, "structure": {"cell": {"a": 7.09, "c": 7.428}, "sites": [["Ba", "2c", "1/3", "2/3", 0], ["Ba", "2e", 0, 0, 0.2431], ["Zn", "3g", 0.4729, 0, 0.5], ["F", "2d", "1/3", "2/3", 0.5], ["F", "3f", 0.73, 0, 0], ["F", "3g", 0.7503, 0, 0.5], ["F", "6i", 0.3947, 0, 0.2477]], "relaxed_in": "r²SCAN", "starting_structure": "a guess, made by putting other elements into another crystal's structure, and relaxing or resizing it with learned potentials"}, "ground_state": {"method": "r²SCAN", "program": "dft", "energy_above_hull_meV_per_atom": 16, "magnetic_order": "none"}, "notes_on_the_results": {"notes": ["Every transition is moved up by 1.74 eV, which makes the least direct gap 7.46 eV, as in HSE06. The band gap in HSE06 is 7.42 eV, and without phonons nothing is absorbed between the two.", "The transition across r²SCAN's least direct gap, at Γ, is weak: its Kane energy 2|p|²/m is 0.06 eV, as a mean over polarisations (0.08 across c and 0.00 along c). That is summed over the 2 transitions within about 0.03 eV of the lowest. The first transition at that point whose mean Kane energy is 1 eV or more lies 0.69 eV higher.", "Direct absorption that is under 1 per μm, but can still matter in a thick piece, begins at the least direct gap of 7.46 eV.", "Some polarisation reaches 1 per μm at 7.94 eV, and at 8.16 eV all of them do, a spread of 0.21 eV. By axis, it is first reached at 7.94 eV across c and 8.16 eV along c.", "Up to 14 eV, the mean ε₂, smoothed, has peaks of 0.87 at 9.5 eV, 1.3 at 11.0 eV, 2.8 at 12.3 eV and 2.9 at 13.2 eV."]}, "run_times": {"this_property": ["HSE06 single point with band energies (21 atoms, 3×3×3 k-mesh, bands at 4 k-points): 43 s on 16 vCPUs (AMD EPYC).", "r²SCAN single point with independent-particle optics, 2 runs (21 atoms, 4×4×4 k-mesh): 35 s (1 k-point for the optics, 66 empty bands) and 23 min (92 empty bands) on 4 vCPUs (AMD EPYC).", "Together these used 1.8 vCPU-hours."]}}